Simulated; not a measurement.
{"formula": "Sr2BiFeO6", "space_group": "I4/m", "property": "altermagnetism and spin splitting", "method": {"name": "r²SCAN+U (U = 2.5 eV on Fe)", "program": "dft", "known_error": "Its classing of a given order agreed with a second analysis for all 137 antiferromagnets in our tests, so it is as sure as the calculated order and structure."}, "notes": ["These values belong to the calculated collinear order, which may well not be the real one, and another order would have others.", "The values leave out spin–orbit coupling.", "The remaining notes are on the crystal's structure and ground state.", "In our tests on oxides, the gap in r²SCAN with a U missed measured ones by 0.5 eV on average, and was about as often too wide as too narrow.", "r²SCAN+U can choose the wrong magnetic order, or give one to a crystal that really has none."], "caution": "The crystal's structure or ground state is in some doubt; see the notes after the results.", "structure": {"cell": {"a": 5.676, "c": 8.215}, "sites": [["Sr", "4d", 0, 0.5, 0.25], ["Bi", "2a", 0, 0, 0], ["Fe", "2b", 0, 0, 0.5], ["O", "4e", 0, 0, 0.255], ["O", "8h", 0.2039, 0.3076, 0]], "relaxed_in": "r²SCAN+U (U = 2.5 eV on Fe)", "starting_structure": "a calculated one from the Alexandria database"}, "values": {"is_altermagnet": false, "largest_spin_moment_within_a_sphere_μB": 3.94}, "ground_state": {"method": "r²SCAN+U", "program": "dft", "energy_above_hull_meV_per_atom": 6, "magnetic_order": "antiferromagnetic"}, "notes_on_the_results": {"notes": ["In the calculated order, spins are parallel out to 5.68 Å, and opposed in all of the Fe–Fe pairs at 5.74 Å and in none at 8.03 Å. The real crystal's pattern can be another.", "It isn't an altermagnet, since a translation takes one spin's atoms to the other's, which makes the two spins' bands the same at every k-point. None of the orders that were searched is one.", "The remaining notes are on the crystal's structure and ground state.", "The crystal lies 6 meV per atom above another structure of this formula, one from Alexandria in space group P2_1/c.", "In rougher runs, whose k-points may differ, another magnetic order lies only 2.7 meV per Fe above the one that is given, and has a gap in r²SCAN+U that is about 0.4 eV wider."]}}